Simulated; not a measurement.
{"formula": "SrCaMg2Bi4", "space_group": "I4mm", "property": "electric field gradients and quadrupole couplings", "method": {"name": "r²SCAN+rVV10", "program": "dft", "known_error": "In our tests on 74 crystals, 83 quadrupole couplings of various elements lay typically 10% from the measured ones, and within 25% four times in five, though small ones can be far off."}, "notes": ["The gradients are for atoms at rest. Vzz is the tensor's principal value of largest size. A coupling is the size of eQVzz/h, for the isotope's tabulated quadrupole moment Q (Stone, IAEA, INDC(NDS)-0833, 2021, and for Bi arXiv:2503.19488). A site's number counts its element's sites in the structure's order. The gradients are calculated with harder PAW data than usual, which can change the gradients at elements other than Bi by about a tenth.", "Spin–orbit coupling is left out, which can move the gradients at and beside Bi. In our tests it moved some heavy elements' by next to nothing, and Bi's in Bi₂Se₃ by over half."], "caution": "Some of these results are doubtful; see the notes after them.", "structure": {"cell": {"a": 4.561, "c": 23.419}, "sites": [["Sr", "2a", 0, 0, 0], ["Ca", "2a", 0, 0, 0.2209], ["Mg", "4b", 0, 0.5, 0.3581], ["Bi", "2a", 0, 0, 0.4385], ["Bi", "2a", 0, 0, 0.7771], ["Bi", "4b", 0, 0.5, 0.1144]], "relaxed_in": "r²SCAN+rVV10", "starting_structure": "a calculated one from the Open Quantum Materials Database"}, "values": {"sites": {"Sr": {"Vzz_1e21_V_per_m2": 0.65, "asymmetry": 0.0, "isotope": "87Sr", "quadrupole_coupling_size_MHz": 4.82, "highest_NQR_line_MHz": 0.804}, "Ca": {"Vzz_1e21_V_per_m2": 0.23, "asymmetry": 0.0, "isotope": "43Ca", "quadrupole_coupling_size_MHz": 0.228, "highest_NQR_line_MHz": 0.049}, "Mg": {"Vzz_1e21_V_per_m2": 0.09, "asymmetry": 0.93, "isotope": "25Mg", "quadrupole_coupling_size_MHz": 0.412, "highest_NQR_line_MHz": 0.11}, "Bi1": {"Vzz_1e21_V_per_m2": 15.0, "asymmetry": 0.0, "Vzz_axis": "along c", "isotope": "209Bi", "quadrupole_coupling_size_MHz": 153, "highest_NQR_line_MHz": 25.5}, "Bi2": {"Vzz_1e21_V_per_m2": 13.7, "asymmetry": 0.0, "Vzz_axis": "along c", "isotope": "209Bi", "quadrupole_coupling_size_MHz": 139, "highest_NQR_line_MHz": 23.2}, "Bi3": {"Vzz_1e21_V_per_m2": -104, "asymmetry": 0.31, "Vzz_axis": "along c", "isotope": "209Bi", "quadrupole_coupling_size_MHz": 1060, "highest_NQR_line_MHz": 175}}}, "ground_state": {"method": "r²SCAN+rVV10", "program": "dft", "energy_above_hull_meV_per_atom": 27, "magnetic_order": "none"}, "notes_on_the_results": {"notes": ["By Löwdin's projections, Bi1's p orbital along the axis of Vzz holds 1.48 electrons, and the two across it 1.49 each on average; Bi2's p orbital along the axis of Vzz holds 1.47 electrons, and the two across it 1.52 each on average; Bi3's p orbital along the axis of Vzz holds 1.50 electrons, and the two across it 0.97 each on average. These counts move charge from anions to cations, so they compare only between sites with like neighbours, and to about 0.03 electron. In our tests such counts followed large changes of a gradient, but not always those of about 10%.", "At Sr, Ca and Mg, a coarser mesh of k-points may change the gradient by up to a quarter, or by 0.04 × 10²¹ V/m² where it is small.", "Where the asymmetry is near 1, Vzz's sign and axis say little."]}, "run_times": {"this_property": ["r²SCAN+rVV10 single point with electric field gradients, 2 runs (8 atoms, 800 eV cutoff): 83 s (800 k-points) and 89 s (1,944 k-points) on 16 vCPUs (Intel Xeon).", "r²SCAN+rVV10 single point (8 atoms, 512 k-points): 98 s on 4 vCPUs (Intel Xeon).", "Together these used 52 vCPU-minutes."]}}